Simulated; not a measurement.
{"formula": "Sr2GdOsO6", "space_group": "P2_1/c", "property": "magnetic ordering temperature, exchange couplings and magnons", "method": {"name": "r²SCAN linear response, with a classical Monte Carlo", "program": "The DFT code and UppASD 6.0.2", "known_error": "On insulators it came within a fifth of the measured ordering temperature for 10 of 16 in our first test, but within a quarter for only 3 of 11 in a second, where it gave 0.5 to 5 times the measured one."}, "notes": ["These values belong to the calculated collinear order, which may well not be the real one, and another order would have others.", "The spins are turned slightly, with all the electrons free to relax, and the energy is mapped on E = −Σ J e·e over pairs of unit vectors, so a positive J favours parallel spins.", "The response is on a k-mesh of 54 points, with 412 empty bands and a smearing of 0.05 eV.", "The model leaves out anisotropy, which can hold a collinear order against a small gain.", "The Curie–Weiss temperature is much rougher than an ordering temperature, and can have the wrong sign where couplings compete.", "A coupling's neighbours are the number of such pairs that an atom of its first site has, on average.", "An element's sites are numbered as they come in the structure.", "The values leave out spin–orbit coupling.", "The remaining notes are on the crystal's structure and ground state.", "The magnetic orders were compared without spin–orbit coupling, which is strong on Os, and can change which is lowest.", "r²SCAN can choose the wrong magnetic order, or give one to a crystal that really has none."], "caution": "Some of these results are doubtful; see the notes after them.", "structure": {"cell": {"a": 5.806, "b": 5.879, "c": 10.048, "beta": 124.88}, "sites": [["Sr", "4e", 0.26, 0.0386, 0.7506], ["Gd", "2a", 0, 0, 0], ["Os", "2d", 0.5, 0, 0.5], ["O", "4e", 0.1893, 0.0226, 0.2687], ["O", "4e", 0.2709, 0.6952, 0.0408], ["O", "4e", 0.3523, 0.229, 0.0437]], "relaxed_in": "r²SCAN", "starting_structure": "a calculated one from the Open Quantum Materials Database"}, "values": {"neel_temperature_K": null, "mean_field_temperature_K": null, "curie_weiss_temperature_K": -107, "model_keeps_the_order": false, "magnon_bandwidth_meV": null, "mean_spins_with_what_they_induce_μB": {"Gd": 6.97, "Os": 2.87}, "chief_couplings": [{"pair": "Gd–Os", "distance_Å": 4.13, "neighbours": 6, "spins": "67% opposed", "J_meV": -4.45}, {"pair": "Os–Os", "distance_Å": 5.81, "neighbours": 2, "spins": "opposed", "J_meV": -3.44}, {"pair": "Os–Os", "distance_Å": 5.82, "neighbours": 2, "spins": "parallel", "J_meV": -6.96}, {"pair": "Os–Os", "distance_Å": 5.82, "neighbours": 2, "spins": "opposed", "J_meV": -4.92}, {"pair": "Os–Os", "distance_Å": 5.85, "neighbours": 2, "spins": "parallel", "J_meV": -5.68}, {"pair": "Os–Os", "distance_Å": 5.85, "neighbours": 2, "spins": "opposed", "J_meV": -4.02}, {"pair": "Os–Os", "distance_Å": 5.88, "neighbours": 2, "spins": "opposed", "J_meV": -5.34}]}, "ground_state": {"method": "r²SCAN", "program": "dft", "energy_above_hull_meV_per_atom": 0, "magnetic_order": "antiferromagnetic"}, "notes_on_the_results": {"notes": ["In this calculation it is an insulator. The moments on O1 (0.11 μB), O2 (0.11 μB) and O3 (0.10 μB) count as induced, and not as spins.", "All of one atom's couplings add up to: Gd +8.62, Os +19.6 meV. In such a sum each counts as positive where it favours this order. The model fades them out between 7 and 14 Å, and each sum is of the faded ones, though the chief couplings are given whole. Pairs that the crystal's symmetry relates have different couplings in this order, which no Heisenberg model on a rigid lattice would give. The couplings are therefore averaged, and then add up to: Gd +8.89, Os +27.3 meV. In the model, parallel spins lie 38 meV per spin above this order, with the structure held.", "Cooled in UppASD, the model ends in another collinear order, 1.5 meV per spin below this order. That gain is 13.9% of the cooled state's energy. In that state the Gd–Os pairs at 4.13 Å that are opposed in this order have a mean cosine of 0.00, and the Gd–Os pairs at 4.13 Å that are parallel in this order have a mean cosine of −1.00. That is for the averaged couplings. With those that were calculated, a small turn lowers this order's energy markedly, so a canted state or another order may lie lower.", "In a classical Monte Carlo (UppASD) the cooled state orders at 63 K, against 111 K in mean field. Since that state isn't the collinear order that was calculated, neither of its temperatures is given as a value. Couplings from small turns may not hold so far from the calculated order, so they suggest only that turning some spins would lower it.", "In our tests this response put near neighbours' couplings up to about 4 meV too far in favour of the order that it started from. With couplings as weak as these, that can decide whether the order is stable, and raise its temperature and its magnons' energies and speeds.", "With the same couplings, quantum spins that all had one S would have mean-field and Curie–Weiss temperatures (S + 1)/S times as large as these classical ones. But the model's moments differ in size, and if the real spins do too, no such factor holds.", "The remaining notes are on the crystal's structure and ground state.", "Without a U, the gap in r²SCAN of a compound with moments on an open d shell can be several times too narrow."]}, "run_times": {"this_property": ["r²SCAN single point (40 atoms, 30 k-points, spin-polarised, light settings): 19 s on 16 vCPUs (Intel Xeon).", "r²SCAN single point with exchange couplings (40 atoms, 54 k-points, spin-polarised): 28 min on 32 vCPUs (Intel Xeon).", "UppASD, classical Heisenberg Monte Carlo temperature scan with the model's ground state (8 spins and 680 couplings per cell, supercells of some thousands of spins): 24 s on 16 vCPUs (AMD EPYC).", "Together these used 15 vCPU-hours."]}}